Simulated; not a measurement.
{"formula": "PbCrO4", "space_group": "P2_1/c", "property": "relaxed structure and ground state", "method": {"name": "vdW-DF-cx", "program": "VASP 6.6.1", "in_general": "The crystal is relaxed with density functional theory in VASP, a plane-wave PAW code, using vdW-DF-cx, a nonlocal van der Waals functional, with spin. DFT starts from a learned potential's guess (PET-MAD or PET-OMat) where that lies near the starting structure, and from the starting structure too where the guess goes far. A few collinear magnetic orders are tried wherever a moment survives, and the relaxation keeps the starting symmetry unless such an order lowers it. All this is at 0 K, for perfectly ordered crystals, without zero-point energy, spin–orbit coupling or a Hubbard U. VASP gives the energies, forces and stresses, and our own optimiser moves the atoms and the cell, with the stress corrected for the finite cutoff.", "caveats": ["Spin–orbit coupling, which is left out, may narrow this gap. In our tests on 186 insulators with lead, pooled over methods from PBE and r²SCAN to hybrids and G₀W₀, it took 0.3 eV off the gap in the median, and up to 1.4."]}, "values": {"volume_Å3_per_atom": 14.52, "density_g_per_cm3": 6.16, "formation_energy_eV_per_atom": -1.737, "band_gap_eV": 1.78, "least_direct_gap_eV": 1.86, "magnetic_order": "none"}, "structure": {"cell": {"a": 6.772, "b": 7.42, "c": 8.71, "beta": 127.21}, "sites": [["Pb", "4e", 0.1757, 0.1452, 0.2781], ["Cr", "4e", 0.3216, 0.666, 0.201], ["O", "4e", 0.1415, 0.6537, 0.6249], ["O", "4e", 0.196, 0.509, 0.2516], ["O", "4e", 0.345, 0.6005, 0.0305], ["O", "4e", 0.3934, 0.2139, 0.1124]], "relaxed_in": "vdW-DF-cx", "starting_structure": "a measured one from the Crystallography Open Database", "before_relaxation": {"space_group": "P2_1/c", "cell": {"a": 6.799, "b": 7.438, "c": 8.727, "beta": 127.11}, "sites": [["Pb", "4e", 0.1756, 0.1455, 0.2787], ["Cr", "4e", 0.3192, 0.6636, 0.2011], ["O", "4e", 0.1355, 0.6575, 0.6245], ["O", "4e", 0.1964, 0.5042, 0.2538], ["O", "4e", 0.3437, 0.5999, 0.0295], ["O", "4e", 0.396, 0.2141, 0.1141]]}}, "measured": ["Measured at an unlisted temperature: a = 6.799 Å, b = 7.438 Å, c = 8.727 Å and β = 127.11° (Effenberger and Pertlik, Zeitschrift für Kristallographie, 1986; COD 9015975). The relaxed volume is 1.0% smaller. In the measured cell, the relaxed fractional coordinates put every atom within 0.05 Å of its measured place."], "notes_on_the_results": {"notes": ["Relaxed PbCrO₄: space group P2_1/c, 24 atoms in the primitive cell, 14.52 Å³ per atom, 6.16 g/cm³", "Neighbours: Pb has 8 O at 2.53 to 2.80 Å [1 more O at 3.12 Å]. Cr has 4 O (1 at 1.64, 2 at 1.65 and 1 at 1.66 Å) [CrO₄ tetrahedron, angles 105 to 112°]. O1 has 1 Cr at 1.65 Å and 2 Pb at 2.53 and 2.80 Å. O2 has 1 Cr at 1.65 Å and 2 Pb at 2.58 and 2.72 Å. O3 has 1 Cr at 1.66 Å and 2 Pb at 2.53 and 2.62 Å. O4 has 1 Cr at 1.64 Å and 2 Pb at 2.56 and 2.66 Å. The shortest Pb–Cr distance is 3.30 Å.", "Formation energy: −1.737 eV per atom, from fcc Pb (space group Fm-3m), antiferromagnetic bcc Cr (space group Im-3m) and O₂ molecules.", "Magnetism: no moments survive from a start with parallel spins.", "Band gap (vdW-DF-cx): 1.78 eV, indirect, from a point near k = (0.45, 0, −0.28) to the zone-boundary point k = (0.5, 0, 0). At their nearest, the two edges' k-points lie 0.29 Å⁻¹ apart. The least direct gap is 1.86 eV, at a point near k = (0.49, 0.02, −0.17). Spin–orbit coupling, which is left out, may narrow this gap. In our tests on 186 insulators with lead, pooled over methods from PBE and r²SCAN to hybrids and G₀W₀, it took 0.3 eV off the gap in the median, and up to 1.4. Here k is in the reciprocal axes of the conventional cell."]}, "run_times": {"this_calculation": ["The learned potential PET-OMat, first guess at the structure, which DFT may not use (24 atoms): 9 s on 4 vCPUs (AMD EPYC).", "VASP, vdW-DF-cx single point (24 atoms, 16 k-points, spin-polarised, light settings): 2.3 min on 32 vCPUs (AMD EPYC).", "The learned potential PET-OMat, finite-difference Hessian to precondition DFT's relaxation, 2 runs (24 atoms): 10 to 11 s each on 4 vCPUs (Intel Xeon).", "VASP, vdW-DF-cx relaxation, 2 runs (24 atoms): 11 min (16 k-points, 6 steps) and 19 min (60 k-points, 5 steps) on 32 vCPUs (AMD EPYC).", "VASP, vdW-DF-cx single point with band energies (24 atoms, 36 k-points, bands at 163 k-points): 28 min on 32 vCPUs (AMD EPYC).", "Together these used 32 vCPU-hours."]}}